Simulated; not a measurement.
{"step": "Rh(C2H4)2(Cp)* → Rh(C2H4)(Cp)* + C2H4*", "covered_by": "O*, 8 in the cell, or 5.1 a nm²", "abbreviations": {"Cp": "cyclopentadienyl, C5H5"}, "face": "Rh(111)", "about": "Part of a network of reactions for the thermal atomic layer deposition of Rh on itself. The slab was cut from the crystal at rev-vdW-DF2's lattice (a = 3.811 Å), and is 6.6 Å thick, with its lowest 50% of atoms held. In rev-vdW-DF2's tests of this slab with Cl, CO and an adatom, a finer k-mesh than the energies' moved an energy of adsorption by up to 0.01 eV (0.6%), a wider cell (where the site was the same) by 0.04 eV (2.1%), and more held layers by 0.06 eV (3.0%), where the percentages are of those energies' mean size. The clean slab has no moment in rev-vdW-DF2, but r²SCAN+rVV10 has a magnetic state that is 3 meV an atom lower, which isn't used.", "method": "Plane-wave PAW DFT in our DFT code. rev-vdW-DF2 made the structures and vibrations, from starts that learned potentials proposed, and r²SCAN+rVV10, optB88-vdW and RPBE are single points on those structures. optB88-vdW is close kin to rev-vdW-DF2, so their agreement shows little. RPBE has no dispersion, so it binds large fragments too weakly, to the slab and to each other. A star marks what is adsorbed. Energies are electronic, with no zero-point energy unless they say so. PET-MAD ran with D3 dispersion. The slab is Rh100, with its lowest 50 atoms held, in a cell of 1.57 nm² by 27.5 Å, with a dipole correction. Its k-mesh is 2×2 shifted for structures and 3×3 for energies, which are extrapolated from a Gaussian smearing of 0.2 eV. Each energy had a search for lower electronic states. rev-vdW-DF2's also tested for a magnet, and the other methods have spin only where it found one. In a bond or a structure the slab's atoms are marked (s) and the layer's (l), and z is from the slab's highest atom under the layer alone. Atoms count as bonded within 1.22 times the sum of their covalent radii plus 0.1 Å, and hollows of different stacking aren't told apart. Wavenumbers are with the slab held still, so by the reduced mass the stretch of a bond to one of its atoms is too low, by up to about half where that atom is much the lighter. The layer is held still too, so the stretch of a heavy atom's bond to one of its light atoms can be several times too low. The layer's copies are spectators, and whatever the equation names is added to them. Every structure has that same count, which stay whole on the slab but are arranged anew, and its energy is taken against the layer alone, as its own search arranged it, which needn't be the lowest way. What is added can squeeze the spectators into the rest of a small cell, which can cost more than on a wide face at this coverage. Only a metal atom that is added, bare or in a complex, may bond to spectators, and not if one of its ligands is their like. Any other bond to one counts as another species, and so as another step. Whether such a layer would form, or last at a process's temperature, isn't tested here. Each reactant and product is at its lowest found, in a cell of its own with the whole layer. But Rh(C2H4)2(Cp)* was sought by landing the free molecule, so a lower form may lie behind a barrier. A path may pass through such a form, and the values still count from the given one.", "the_layer_alone_in_rev-vdW-DF2": {"copies_by_their_bonds": {"O to 3 Rh": 8}}, "search": "The learned potential PET-MAD began 32 scans, tried tops in 64 further arrangements of the spectators, and refined the lowest. DFT tried 4 of its lowest paths, and a lower one may exist. Moves between sites, of the spectators too, are taken to be faster than the step.", "known_errors": ["Against 15 barriers of small molecules on Ru, Rh, Ir and NiAl, derived from measurements (three are those of functionals that match molecular beams, one of them RPBE), the mean absolute error was 0.41 eV (46% of the mean size) in rev-vdW-DF2, 0.50 (55%) in r²SCAN+rVV10, 0.35 (39%) in optB88-vdW and 0.16 (18%) in RPBE. On average rev-vdW-DF2 put the 7 from the gas 0.56 eV (77%) too low, the 5 splittings on the surface 0.29 eV (31%) too low and the 3 recombinations 0.28 eV (22%) too high. In rev-vdW-DF2, 29 differences between them of over 0.2 eV (0.87 on average) were 58% off, and 86% had the right sign. So rev-vdW-DF2 missed our pass mark (0.2 eV and 25%, with differences under 50% off and 85% right in sign). RPBE met it. Trends between faces are barely tested. No measured case had a halogen, a precursor or a large ligand, or was on Mo or a silicide.", "In all 26 whole reactions that were checked against tabulated enthalpies (of metal halides, carbonyls and RuO₄), all four methods put the way from the gaseous precursor to the film too far uphill, by a mean 1.6 to 1.9 eV a molecule (47% to 57% of the mean size). Their spread doesn't show this error, and how it's shared among the steps is unknown.", "That check is of clean faces. Among spectators only two values were checked, water's binding among O on Ru and CO's barrier to burning among O on Rh (with 0.44 of a layer, against the measured 0.5), and the mean absolute error was 0.18 eV (20% of the mean size) in rev-vdW-DF2, 0.33 (37%) in r²SCAN+rVV10, 0.18 (21%) in optB88-vdW and 0.27 (30%) in RPBE. These are too few for a pass.", "A lower arrangement may exist. A fragment that is no step's reactant has seldom had such a start.", "Of 161 random states and tops on covered faces, a search twice as long from another seed found one lower by over 0.1 eV for 29 (18%), by 1.12 eV at most, and only a higher one for 25. It found one for 1 of the 2 that had none.", "In 14 random cases with no spin in the narrower cells, VASP's r²SCAN+rVV10 gave the saddles' heights over their two ends within 0.008 eV of this program's on average (1.0% of their mean size), and 0.04 eV at worst."], "outcome": "On the lowest proposed path DFT couldn't converge this step's saddle, so the barrier is only an estimate, which may be too high or too low. The top is no stationary point: DFT relaxed it with its reacting coordinates held where PET-MAD's path was highest, and with springs on any other bond within the adsorbate that was about to part. Its distances from the slab were held too, as a first relaxation slid away from that point or was otherwise unsound. ", "top_above_the_reactants_eV": {"clean": {"r²SCAN+rVV10": 1.58, "optB88-vdW": 1.51, "RPBE": 1.5}}, "top_above_the_free_molecule_eV": {"clean": {"r²SCAN+rVV10": -0.19, "optB88-vdW": 0.13, "RPBE": 1.76}}, "in_rev-vdW-DF2": {"apart": {"Rh(C2H4)2(Cp)*": "C to 1 Rh"}, "at_the_top": {"bonds_to_the_slab_Å": {"C16–Rh(s)": [2.16], "C18–Rh(s)": [2.24], "C20–Rh(s)": [2.18]}, "own_bonds_Å": {"C2–C5": 1.34, "Rh1–C8": 2.08, "Rh1–C11": 2.09, "C8–C11": 1.42, "Rh1–C14": 2.08, "C14–C16": 1.47, "C16–C18": 1.48, "C18–C20": 1.45, "Rh1–C22": 2.1, "C14–C22": 1.46, "C20–C22": 1.47}, "bader_charge_e": 0.33, "bader_charges_e": {"Rh1": 0.39, "C2": -0.07, "C5": -0.03, "C8": -0.09, "C11": -0.08, "C14": -0.11, "C16": -0.13, "C18": -0.13, "C20": -0.1, "C22": -0.1}, "work_function_eV": {"the_layer_alone": 6.08, "with_it": 4.58}, "wavenumbers_cm-1": "52i 26 37 41 61 70 75 83 88 94 103 117 152 154 192 298 354 424 429 446 490 549 668 737 756 793 794 806 808 863 869 891 905 922 936 951 953 963 968 985 1017 1028 1030 1180 1189 1200 1214 1256 1278 1317 1329 1334 1418 1423 1479 1615 2993 3002 3025 3034 3052 3070 3071 3092 3093 3098 3101 3108 3124", "to_the_nearest_spectators_Å": ["H15–O(l) 2.19", "H23–O(l) 2.32", "H17–O(l) 2.67"]}}, "doubts": ["The barrier to getting through the layer from the gas has no estimate here, and may be what limits this step."], "run_times": ["a search for a fragment's layers with the learned potential PET-MAD (133 atoms): 1,316 s on 16 vCPUs (AMD EPYC).", "anneals by molecular dynamics, and relaxations with a learned potential, and not DFT (108 atoms): 112 s on one shared H100.", "relaxations with a learned potential, and not DFT (108 atoms): 1 s on one shared H100.", "rev-vdW-DF2 relaxation of a slab in our DFT code, 4 runs (108 atoms): 73 to 109 s each on 16 vCPUs (AMD EPYC).", "rev-vdW-DF2 single point on a slab in our DFT code, with a search for lower electronic states, 4 runs (108 to 131 atoms): 65 to 3,692 s each on 16 vCPUs (AMD EPYC, Intel Xeon).", "a search for a fragment's poses with the learned potential PET-MAD (123 atoms): 1,338 s on 16 vCPUs (AMD EPYC).", "a search for a step's saddles with the learned potential PET-MAD, 2 runs (123 to 131 atoms): 3,786 to 4,425 s each on 16 vCPUs (AMD EPYC).", "a search for a fragment's poses among spectators with the learned potential PET-MAD (131 atoms): 349 s on 16 vCPUs (AMD EPYC).", "rev-vdW-DF2 search for a saddle and its ends in our DFT code, with the learned potential PET-MAD choosing the steps, 2 runs (131 atoms): 7,758 to 16,053 s each on 16 vCPUs (AMD EPYC, Intel Xeon).", "r²SCAN+rVV10 single point on a slab in our DFT code, with a search for lower electronic states, 2 runs (108 to 131 atoms): 341 to 952 s each on 16 vCPUs (AMD EPYC, Intel Xeon).", "optB88-vdW single point on a slab in our DFT code, with a search for lower electronic states, 2 runs (108 to 131 atoms): 108 to 449 s each on 16 vCPUs (AMD EPYC, Intel Xeon).", "RPBE single point on a slab in our DFT code, with a search for lower electronic states, 2 runs (108 to 131 atoms): 83 to 145 s each on 16 vCPUs (AMD EPYC, Intel Xeon).", "rev-vdW-DF2 relaxation of a held top in our DFT code, with the learned potential PET-MAD choosing the steps (131 atoms): 140 s on 16 vCPUs (AMD EPYC).", "rev-vdW-DF2 force constants of an adsorbate by finite differences in our DFT code, 4 runs (131 atoms): 1,747 to 3,786 s each on 16 vCPUs (AMD EPYC, Intel Xeon)."]}